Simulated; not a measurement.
{"formula": "AgCuGa2O4", "space_group": "P-6m2", "property": "point defect", "of": {"defect": "O vacancy", "site": ["O", "2g", 0, 0, 0.1763]}, "method": {"name": "HSE06 supercell at one k-point, with the atoms held where r²SCAN left them after a search in PBEsol, and corrected for its size", "program": "VASP 6.6.1, with our DFT code for the band gap and the permittivities, and pydefect 0.10.1 for the correction", "known_error": "Seven anion vacancies' levels were 0.5 eV from measured ones on average."}, "notes": ["The remaining notes are on the crystal's structure and ground state.", "r²SCAN binds monovalent Cu in oxides too weakly against divalent Cu and the metal, by about 0.1 eV for each Cu atom in our test against measurement. So it makes Cu₂O unstable against CuO and Cu, though the real one is stable.", "r²SCAN puts Cu's and Ag's filled d levels too high, so such a compound's gap is typically 0.8 to 1.5 eV too narrow, and can close."], "caution": "Some of these results are doubtful; see the notes after them.", "structure": {"cell": {"a": 2.976, "c": 11.924}, "sites": [["Ag", "1a", 0, 0, 0], ["Cu", "1d", "1/3", "2/3", 0.5], ["Ga", "2i", "2/3", "1/3", 0.2605], ["O", "2g", 0, 0, 0.1763], ["O", "2h", "1/3", "2/3", 0.3449]], "relaxed_in": "r²SCAN", "starting_structure": "a calculated one from the Open Quantum Materials Database"}, "values": {"host_band_gap_eV": 1.64, "stable_charges": [1, 0], "further_charges_may_be_stable": true, "transition_levels": [{"charges": "+1/0", "above_valence_band_eV": 0.43, "below_conduction_band_eV": 1.21}]}, "ground_state": {"method": "r²SCAN", "program": "our DFT code", "energy_above_hull_meV_per_atom": 31, "magnetic_order": "none"}, "notes_on_the_results": {"notes": ["Charges from +2 to 0 were calculated, in a supercell of 96 atoms whose images lie 10.3 Å apart. There, at one mean-value k-point, away from Γ, VASP relaxed eight defect structures with PBEsol, and then, with r²SCAN, the best at each charge that the defect held. A relaxation stops, often at its first step in the second functional, once it is predicted to gain under 4 meV more in the first or 8 meV in the second, and that gain is counted. One that runs out of steps may have up to 50 meV left. The size correction (after Kumagai and Oba) uses a static permittivity of 7.6 to 11.6 by axis. Of two sites it is on the one that is lowest at a charge of +2, by 0.32 eV in PBEsol. Its other charges were started only there, and on another site its levels may differ.", "VASP then ran HSE06 on two of the defect's structures and on the perfect cell, with the atoms held. Those are the states that were stable in r²SCAN or might become so, and the hybrid hasn't tested any other charge. The valence-band top is the perfect cell's highest level, moved by r²SCAN's step from its k-point to the true top, and the gap of 1.6 eV is HSE06's by our DFT code.", "As the Fermi level rises through the gap, the defect's charge goes from +1 to 0. (+1/0) lies 0.43 eV above the valence-band top and 1.21 eV below the conduction-band bottom. No negative state was found to be stable in the gap.", "Counting from the valence-band top, the study from r²SCAN's energies, in the same gap, has (+1/0) at 0.46 eV. Not all of that study's levels are settled.", "At a charge of +1, with one unpaired electron, its 3 nearest Ga (at first 1.99 Å away) move about 0.1 Å outwards, and its nearest Ag (at first 2.10 Å away) moves about 0.25 Å inwards. At a charge of 0, its 3 nearest Ga (at first 1.99 Å away) move by under 0.05 Å on average, and its nearest Ag (at first 2.10 Å away) moves about 0.65 Å inwards.", "No run was made at a negative charge, since the search stops where PBEsol shows no level of the defect's own for more electrons, so such a state isn't ruled out."]}, "run_times": {"this_property": ["Our DFT code, r²SCAN single point (8 atoms, 128 k-points): 8 s on 4 vCPUs (AMD EPYC).", "Our DFT code, HSE06 single point with band energies (8 atoms, 243 k-points, bands at 4 k-points): 70 s on 16 vCPUs (AMD EPYC).", "Our DFT code, r²SCAN single point with band energies (8 atoms, 300 k-points, bands at 4 k-points): 6 s on 4 vCPUs (AMD EPYC).", "Our DFT code, r²SCAN DFPT Γ-point phonons, permittivity and Born charges with their ground state (8 atoms, 363 k-points, further k-points of its own for the field's response): 34 s on 16 vCPUs (AMD EPYC).", "pydefect, finite-size charge corrections, 8 runs: 2 to 4 s each on 4 vCPUs, summing to 20 s.", "Its runs, timed or not, include those on the perfect crystal, and the semilocal search for the defect's structures."]}}